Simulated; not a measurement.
{"formula": "LuNi2B2", "space_group": "C2/c", "property": "electric field gradients and quadrupole couplings", "method": {"name": "r²SCAN", "program": "our DFT code", "known_error": "In our tests on 74 crystals, 83 quadrupole couplings of various elements lay typically 10% from the measured ones, and within 25% four times in five, though small ones can be far off."}, "notes": ["The gradients are for atoms at rest. Vzz is the tensor's principal value of largest size. A coupling is the size of eQVzz/h, for the isotope's tabulated quadrupole moment Q (Stone, IAEA, INDC(NDS)-0833, 2021).", "Spin–orbit coupling is left out, which can move the gradients at and beside Lu. In our tests it moved some heavy elements' by next to nothing, and Bi's in Bi₂Se₃ by over half.", "The gradient at Ni is less sure than the known error says. In our repeats of gradients over 0.3 × 10²¹ V/m² that passed our other checks, our DFT code's and VASP's sizes differed by over a quarter at 17 of 48 sites of Ni and 12 of 44 of Ir, against 4% of all others."], "caution": "Some of these results are doubtful; see the notes after them.", "values": {"sites": {"Lu": {"Vzz_1e21_V_per_m2": 14.8, "asymmetry": 0.01, "isotope": "175Lu", "quadrupole_coupling_size_MHz": 1251, "highest_NQR_line_MHz": 268}, "Ni": {"Vzz_1e21_V_per_m2": 2.52, "asymmetry": 0.87, "isotope": "61Ni", "quadrupole_coupling_size_MHz": 9.87, "highest_NQR_line_MHz": 5.53}, "B": {"Vzz_1e21_V_per_m2": 0.87, "asymmetry": 0.59, "Vzz_axis": "at 82° to its shortest bond (to B)", "isotope": "11B", "quadrupole_coupling_size_MHz": 0.851, "highest_NQR_line_MHz": 0.45}}}, "structure": {"cell": {"a": 8.277, "b": 5.127, "c": 6.877, "beta": 127.6}, "sites": [["Lu", "4e", 0, 0.1336, 0.25], ["Ni", "8f", 0.1766, 0.3448, 0.7992], ["B", "8f", 0.1046, 0.4237, 0.0237]], "relaxed_in": "r²SCAN", "starting_structure": "a calculated one, made by putting other elements into a structure from the Materials Project or the Crystallography Open Database and relaxing it with the learned potential PET-OMat"}, "ground_state": {"method": "r²SCAN", "program": "our DFT code", "energy_above_hull_meV_per_atom": 0, "magnetic_order": "none"}, "notes_on_the_results": {"notes": ["By Löwdin's projections, B's p orbital along the axis of Vzz holds 0.90 electrons, and the two across it 0.97 each on average. These counts move charge from anions to cations, so they compare only between sites with like neighbours, and to about 0.03 electron. In our tests an imbalance of under 0.2 electron followed the gradient poorly.", "At Lu and Ni, a coarser mesh of k-points may change the gradient by up to a quarter, or by 0.04 × 10²¹ V/m² where it is small.", "Where the asymmetry is near 1, Vzz's sign and axis say little.", "The remaining notes are on the crystal's structure and ground state.", "Learned potentials relaxed some other structures of this formula and put them higher, and DFT didn't calculate them, so one may still be lower."]}, "run_times": {"this_property": ["Our DFT code, r²SCAN single point with electric field gradients, 2 runs (10 atoms): 65 s (1,690 k-points) and 86 s (3,468 k-points) on 16 vCPUs (Intel Xeon).", "Our DFT code, r²SCAN single point (10 atoms, 720 k-points): 30 s on 16 vCPUs (Intel Xeon).", "Together these used 48 vCPU-minutes."]}}